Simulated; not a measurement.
{"step": "cyclo[CCCHCHCH]* → CCHCHCHC*", "face": "γ-TiAl(110)", "about": "Part of a network of reactions for the thermal atomic layer deposition of TiAl on itself. The slab was cut from the crystal at rev-vdW-DF2's lattice (a = 2.808, c = 4.064 Å), and is 8.4 Å thick, with its lowest 57% of atoms held and Al outermost. Its indices are those of the usual four-atom cell, whose a is √2 times that one. In rev-vdW-DF2 it had the lowest surface energy, by only 1 to 3%, of 8 endings of 5 low-index faces that aren't polar, each in its smallest cell, at chemical potentials midway between those of the film's equilibria with its two neighbouring solids. In rev-vdW-DF2's tests of this slab with Cl, CO and an adatom, a finer k-mesh than the energies' moved an energy of adsorption by up to 0.02 eV (1.3%), a wider cell (where the site was the same) by 0.02 eV (1.4%), and more held layers by 0.09 eV (6.0%), where the percentages are of those energies' mean size. The film is taken to be this form of the crystal, though it may grow in another, or be amorphous. The clean slab has no moment in rev-vdW-DF2, but r²SCAN+rVV10 has a magnetic state that is 5 meV an atom lower, which isn't used.", "method": "Plane-wave PAW DFT in our DFT code. rev-vdW-DF2 made the structures and vibrations, from starts that learned potentials proposed, and r²SCAN+rVV10, optB88-vdW and RPBE are single points on those structures. optB88-vdW is close kin to rev-vdW-DF2, so their agreement shows little, and RPBE has no dispersion, so it binds large fragments too weakly. A star marks what is adsorbed. Each fragment is alone in its cell on a clean face, where a film that grows is crowded and rough. Energies are electronic, with no zero-point energy unless they say so. The slab is Al48Ti36, with its lowest 48 atoms held, in a cell of 1.37 nm² by 25 Å, with a dipole correction. Its k-mesh is 2×2 shifted for structures and 3×3 for energies, which are extrapolated from a Gaussian smearing of 0.2 eV. Each energy had a search for lower electronic states. rev-vdW-DF2's also tested for a magnet, and the other methods have spin only where it found one. Wavenumbers are with the slab held still, so by the reduced mass the stretch of a bond to one of its atoms is too low, by up to about half where that atom is much the lighter. Reactants and products are each at their lowest found, and apart, from runs that aren't among those timed here. Atoms count as bonded within 1.22 times the sum of their covalent radii plus 0.1 Å, and hollows of different stacking aren't told apart.", "search": "The learned potential PET-MAD began 18 scans and 40 guesses with the bonds half made, and refined the lowest, which it also tried at 24 other places. Another learned potential climbed from 32 copies of the lowest tops. DFT tried 3 of the lowest paths, and a lower one may exist. Moves between sites and conformers are taken to be faster than the step. One calculator jumped between all these structures, which is the likely cause of any warning on its trajectory's energy.", "known_errors": ["Against 15 barriers of small molecules on Ru, Rh, Ir and NiAl, derived from measurements (three are those of functionals that match molecular beams, one of them RPBE), the mean absolute error was 0.41 eV (46% of the mean size) in rev-vdW-DF2, 0.50 (55%) in r²SCAN+rVV10, 0.35 (39%) in optB88-vdW and 0.16 (18%) in RPBE. On average rev-vdW-DF2 put the 7 from the gas 0.56 eV (77%) too low, the 5 splittings on the surface 0.29 eV (31%) too low and the 3 recombinations 0.28 eV (22%) too high. In rev-vdW-DF2, 29 differences between them of over 0.2 eV (0.87 on average) were 58% off, and 86% had the right sign. So rev-vdW-DF2 missed our pass mark (0.2 eV and 25%, with differences under 50% off and 85% right in sign). RPBE met it. Trends between faces are barely tested. No measured case had a halogen, a precursor or a large ligand, or was on Mo or a silicide.", "A random 162 steps were searched again on PET-MAD alone, about three times as hard and from another seed. In rev-vdW-DF2 its top was over 0.1 eV lower (about 14% of a typical barrier) in 24, and that much higher in 11. Only 10 of the lower ones were converged saddles that lead to the products, and those were at most 0.5 eV lower.", "As a test of the program alone, VASP made r²SCAN+rVV10 single points on the same structures for 1099 steps of smaller fragments without spin. Its barriers differed from our DFT code's by a mean 0.004 eV (0.6% of their mean size), and by at most 0.03."], "outcome": "The top is a saddle that was converged on DFT's forces, with a negative curvature along its mode. DFT relaxations from its two sides gave the structures before and after it. Those could stop at 0.05 eV/Å, so either may be a shelf and no true minimum.", "top_above_the_reactants_eV": {"rev-vdW-DF2": 0.24, "r²SCAN+rVV10": 0.23, "optB88-vdW": 0.22, "RPBE": 0.28, "range": "0.06 eV, 25% of their mean size (0.02 eV without RPBE)"}, "reaction_energy_eV": {"rev-vdW-DF2": -0.48, "r²SCAN+rVV10": -0.58, "optB88-vdW": -0.52, "RPBE": -0.4, "range": "0.18 eV, 36% of their mean size (0.10 eV without RPBE)", "signs": "agree"}, "rates": {"about": "By transition-state theory, at kT/h over the highest in free energy of the top and the two sides, with no tunnelling, diffusion or count of equivalent paths. Where two fragments meet, a constant is per site, and is to be multiplied by both coverages. The adsorbate's atoms vibrate harmonically on a rigid slab, with imaginary modes and those under 50 cm⁻¹ raised to that, which understates the entropy of what is loosely bound.", "°C": [200, 300, 400], "forward": {"rev-vdW-DF2_zero_point_change_to_the_top_eV": -0.05, "rev-vdW-DF2_prefactor_over_the_top_at_300_°C_per_s": "7.1e+12", "log10_rate_constant_per_s": {"rev-vdW-DF2": [10.8, 11.2, 11.5], "r²SCAN+rVV10": [10.9, 11.3, 11.6], "optB88-vdW": [11.0, 11.3, 11.6], "RPBE": [10.4, 10.8, 11.2], "range": [0.6, 0.5, 0.4], "range_without_RPBE": [0.2, 0.1, 0.1]}}, "backward": {"rev-vdW-DF2_zero_point_change_to_the_top_eV": -0.01, "rev-vdW-DF2_prefactor_over_the_top_at_300_°C_per_s": "5.5e+12", "log10_rate_constant_per_s": {"rev-vdW-DF2": [5.1, 6.5, 7.4], "r²SCAN+rVV10": [4.1, 5.7, 6.7], "optB88-vdW": [4.8, 6.2, 7.2], "RPBE": [5.5, 6.8, 7.7], "range": [1.4, 1.1, 1.0], "range_without_RPBE": [1.0, 0.8, 0.7]}}}, "in_rev-vdW-DF2": {"apart": {"cyclo[CCCHCHCH]*": "C to 2 Al and 2 Ti (×2)", "CCHCHCHC*": "C to 2 Al and 2 Ti (×2)"}, "along_the_path": {"before": {"eV_against_the_top_on_the_structures_mesh": -0.24, "parting_C1–C2_Å": 1.59, "bonded": "C to 2 Al and 2 Ti (×2)"}, "top": {"eV_against_the_top_on_the_structures_mesh": 0.0, "parting_C1–C2_Å": 2.02, "bonded": "C to 2 Al and 2 Ti (×2)"}, "after": {"eV_against_the_top_on_the_structures_mesh": -0.72, "parting_C1–C2_Å": 2.97, "bonded": "C to 2 Al and 2 Ti (×2)"}}, "at_the_top": {"bonds_to_the_slab_Å": {"C1–Al(s)": [2.2, 2.2], "C1–Ti(s)": [2.21, 2.29], "C2–Ti(s)": [2.04, 2.55], "C2–Al(s)": [2.23, 2.24]}, "own_bonds_Å": {"C2–C3": 1.42, "C3–H4": 1.09, "C3–C5": 1.4, "C5–H6": 1.09, "C1–C7": 1.43, "C5–C7": 1.4, "C7–H8": 1.09}, "bader_charge_e": -2.65, "bader_charges_e": {"C1": -1.31, "C2": -1.27, "C3": -0.1, "H4": 0.05, "C5": -0.02, "H6": 0.04, "C7": -0.08, "H8": 0.04}, "work_function_eV": {"clean": 4.29, "with_it": 3.92}, "d_band_centre_of_the_bonded_atoms_when_clean_eV": 1.13, "largest_move_of_a_slab_atom_Å": 0.15, "wavenumbers_cm-1": "396i 57 123 198 274 309 322 474 550 626 716 812 813 885 1050 1061 1141 1159 1299 1400 1413 3067 3084 3112", "structure_Å": "C1 0.00 0.00 0.45; C2 0.00 2.02 0.44; C3 0.02 2.23 1.85; H4 0.02 3.24 2.27; C5 0.04 1.08 2.64; H6 0.06 1.09 3.73; C7 0.02 -0.10 1.88; H8 0.02 -1.08 2.35; Ti(s) 0.00 -1.54 -1.24; Ti(s) 0.00 1.18 -1.41; Al(s) -2.15 -0.29 0.07; Al(s) 2.15 -0.29 0.07; Ti(s) -0.01 3.88 -1.30; Al(s) -2.14 2.54 0.05; Al(s) 2.14 2.54 0.05"}}, "run_times": ["a search for a fragment's poses with the learned potential PET-MAD (92 atoms): 609 s on 16 vCPUs (AMD EPYC).", "a search for a step's saddles with the learned potential PET-MAD (92 atoms): 1,459 s on 16 vCPUs (Intel Xeon).", "rev-vdW-DF2 search for a saddle and its ends in our DFT code, with the learned potential PET-MAD choosing the steps, 2 runs (92 atoms): 411 to 478 s each on 16 vCPUs (AMD EPYC, Intel Xeon).", "rev-vdW-DF2 relaxation of a slab in our DFT code (84 atoms): 24 s on 16 vCPUs (AMD EPYC).", "rev-vdW-DF2 single point on a slab in our DFT code, with a search for lower electronic states, 3 runs (84 to 92 atoms): 22 to 1,058 s each on 16 vCPUs (AMD EPYC, Intel Xeon).", "r²SCAN+rVV10 single point on a slab in our DFT code, with a search for lower electronic states, 2 runs (84 to 92 atoms): 85 to 202 s each on 16 vCPUs (AMD EPYC).", "optB88-vdW single point on a slab in our DFT code, with a search for lower electronic states, 2 runs (84 to 92 atoms): 35 to 63 s each on 16 vCPUs (AMD EPYC, Intel Xeon).", "RPBE single point on a slab in our DFT code, with a search for lower electronic states, 2 runs (84 to 92 atoms): 26 to 63 s each on 16 vCPUs (AMD EPYC, Intel Xeon).", "searches for saddles and their ends with a learned potential, and not DFT (92 atoms): 33 s on one shared H100.", "rev-vdW-DF2 force constants of an adsorbate by finite differences in our DFT code, 2 runs (92 atoms): 578 to 1,188 s each on 16 vCPUs (Intel Xeon)."]}